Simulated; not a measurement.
{"formula": "Cu2ZnSiTeS3", "space_group": "Cm", "property": "point defect", "of": {"defect": "N on Te's site"}, "method": {"name": "r²SCAN supercell at one k-point, searched from several starting structures in PBEsol, corrected for its size, and set against HSE06's band edges", "program": "VASP 6.6.1, with our DFT code for the band edges and the permittivity, and pydefect 0.10.1 for the correction", "known_error": "Twenty-four acceptors' levels were 0.26 eV from measured ones on average, and mostly too deep; formation energies were 0.5 eV off for Schottky and Frenkel pairs, nearly all in halides, and a like calculation of neutral oxygen vacancies was 0.8 eV off."}, "notes": ["Charges from +1 to −1 were calculated, in a supercell of 48 atoms whose images lie 10.1 Å apart. There, at one mean-value k-point, away from Γ, VASP relaxed eight defect structures with PBEsol, and then, with r²SCAN, the best at each charge that the defect held. A relaxation stops, often at its first step in the second functional, once it is predicted to gain under 4 meV more in the first or 8 meV in the second, and that gain is counted. One that runs out of steps may have up to 50 meV left. The size correction (after Kumagai and Oba) uses a static permittivity of 9.5 to 10.7 by axis.", "Only the nearest neighbours are listed, so longer bonds may be left out.", "The remaining notes are on the crystal's structure and ground state.", "r²SCAN puts Cu's and Ag's filled d levels too high, so such a compound's gap is typically 0.6 to 1.1 eV too narrow, and can close."], "caution": "Some of these results are doubtful; see the notes after them.", "structure": {"cell": {"a": 7.723, "b": 7.565, "c": 6.612, "beta": 124.77}, "sites": [["Cu", "4b", 0, 0.2187, 0], ["Zn", "2a", 0.4912, 0, 0.46], ["Si", "2a", 0.9632, 0, 0.4617], ["Te", "2a", 0.3554, 0, 0.7403], ["S", "2a", 0.8618, 0, 0.7052], ["S", "4b", 0.3581, 0.2681, 0.2246]], "relaxed_in": "r²SCAN", "starting_structure": "a calculated one from the Open Quantum Materials Database"}, "values": {"host_band_gap_eV": 1.85, "stable_charges": [0, -1], "transition_levels": [{"charges": "0/-1", "above_valence_band_eV": 0.11, "below_conduction_band_eV": 1.74, "kind": "shallow acceptor"}], "formation_energy_with_fermi_level_at_valence_band_top_eV": {"0": 3.18, "-1": 3.29}, "formation_energy_with_fermi_level_in_mid_gap_eV": 2.36, "growth_for_these_energies": {"favours_the_defect": "most", "chemical_potentials_from_elements_at_0_K_eV": {"N": -2.11, "Te": -0.18}, "in_equilibrium_with": ["the phases into which the crystal would decompose, in its place", "solid Cu₄Si from our own calculations", "solid SiS₂ from the Materials Project", "solid ZnTe from the Materials Project", "solid Cu₃SiTe₄ from Alexandria", "solid Cu₂ZnSiS₄ from the Materials Project", "solid Si₃N₄ from the Materials Project"]}}, "ground_state": {"method": "r²SCAN", "program": "our DFT code", "energy_above_hull_meV_per_atom": 50, "magnetic_order": "none"}, "notes_on_the_results": {"notes": ["Aligned by the mean electrostatic potential, HSE06's valence-band top lies 0.56 eV below r²SCAN's, and its conduction-band bottom 0.11 eV above r²SCAN's, whose gap is 1.18 eV with the supercell's settings. These values leave out spin–orbit coupling, which hardly changes the ground state's gap. Unless it is said below, a deep level stays put while those edges move, so its depth changes by that edge's shift.", "The level (0/−1) is shallow: no deeper state of its hole was found by a search that began in PBEsol, and a hydrogen-like model with a calculated band mass of 0.81 free-electron masses binds it by roughly 0.11 eV.", "At a charge of −1, it has 1 Si at 1.70 Å, 1 Zn at 1.99 Å and 2 Cu at 2.00 Å, where Te had 1 Si at 2.49 Å, 2 Cu at 2.56 Å and 1 Zn at 2.60 Å, and lies 0.4 Å off the site, and 2 Cu atoms have moved 0.8 Å towards the defect's site.", "These energies put the crystal 50 meV per atom above its competing phases of other formulas, so it is taken as level with them, which narrows the chemical potentials' range or fixes them.", "N₂ is taken as no richer than at 1000 K and 1 bar, and all else is at 0 K. No growth is in equilibrium with so unstable a crystal. Its own atoms' chemical potentials are on average 0.05 eV higher than those that are used, and one element's may be many times that, which would shift the formation energies, but not the levels."]}, "run_times": {"this_property": ["Our DFT code, r²SCAN single point (8 atoms, 60 k-points): 8 s on 4 vCPUs (AMD EPYC).", "Our DFT code, HSE06 single point with band energies (8 atoms, 100 k-points, bands at 3 k-points): 75 s on 16 vCPUs (AMD EPYC).", "Our DFT code, r²SCAN single point with band energies (8 atoms, 128 k-points, bands at 4 k-points): 14 s on 4 vCPUs (AMD EPYC).", "Our DFT code, r²SCAN DFPT Γ-point phonons, permittivity and Born charges with their ground state (8 atoms, 128 k-points, further k-points of its own for the field's response): 55 s on 16 vCPUs (AMD EPYC).", "pydefect, finite-size charge corrections, 7 runs: 2 s each on 4 vCPUs, summing to 14 s.", "Its runs, timed or not, include those on the perfect crystal, and any on an element, but not those behind its hull of competing phases."]}}